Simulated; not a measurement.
{"property": "core-level binding energies and their shifts (XPS)", "surface": "bare β-Si₃N₄(0001)", "species": "AlMe3 (trimethylaluminium), adsorbed whole. Its Al is bonded to 1 N of the surface; 2 of its C are each bonded to 1 Si of the surface.", "structure_from": "r²SCAN+rVV10 in our DFT code relaxed it, after a search with a learned potential. It's the lowest structure found in which the adsorbate stays whole, but the search also met a lower product of a reaction. In that functional it lies at -2.98 eV from the clean slab and the free adsorbate.", "series": ["Core levels after adsorption of the methylaluminium chlorides on bare β-Si₃N₄(0001), changing the number of Cl", "Core levels after adsorption of compounds of Al on bare β-Si₃N₄(0001), changing the ligands", "Core levels after adsorption of the compounds MMe3 on bare β-Si₃N₄(0001), changing the central atom M", "Core levels after adsorption of AlMe3 on β-Si₃N₄(0001), changing how the surface is ended"], "slab": "The slab was cut from the bulk crystal, with five atomic planes. Its lowest layers are held at the bulk's places, and their cut bonds are capped with H. Its top was annealed with the learned potential PET-MAD-S 1.6, and r²SCAN+rVV10 then chose among several forms. Here its cell has 45 Si, 60 N, 27 H, Al and 3 C in all, on 1.50 nm², which makes 0.67 of the added species per nm². This is the cleaved face, whose threefold Si and twofold N atoms have states in the gap. The crystal's own narrow channels run straight through the slab, to its held back. The clean face is metastable, as a rearranged form of a slab of 123 atoms lies about 1.5 eV lower in r²SCAN+rVV10.", "definition": "A binding energy is the energy that takes one electron out of that atom's core shell, with the other electrons relaxed and the nuclei held, as in the main line of an X-ray photoelectron spectrum (XPS). It counts from the clean face's vacuum level, with the substrate's own lines held where they are on the clean face, as spectra are aligned in practice. A measured spectrum counts from the sample's Fermi level, and so lies several eV lower, so it's the distances between the lines here, the substrate's included, that compare with one. A shift is this line less the other, so that a positive one is a higher binding energy. Its initial-state part is the change in the depth of the shell's Kohn–Sham level without a hole, and its final-state part is the rest, which is negative where the hole is better screened. Satellites, multiplets and vibrations are left out.", "method": "Plane-wave PAW DFT in VASP 6.6.1, in r²SCAN, HSE06 and PBEsol, all on that one structure, with a cutoff of 450 eV, real-space projectors, Gaussian smearing of 0.05 eV, the Γ point, and the Coulomb kernel cut off across the vacuum. The PAW files are Si_GW, N_GW, H, Al_GW and C. Each energy is the difference of two self-consistent total energies, with and without the hole (ΔSCF). The hole is spherical and has no spin, and the rest of the core is frozen. The runs have no spin. The electron leaves the slab. Our own classical correction turns the thin slab, with a hole in every cell, into a thick solid with one hole. It treats the hole as a charge in a layered dielectric (after Komsa and Pasquarello, Phys. Rev. Lett. 110, 095505, 2013), whose permittivity is the slab's own answer to a field in r²SCAN. With a hole the bands' fillings are held, with few or no empty bands, so VASP's warnings of too few bands and of their order are expected. The energy is minimised until a step gains under 3 meV, or for at most 16 steps (twice, if those still gain over 30), in PBEsol from the ground state's orbitals, and then in each other functional from the last one's. That aims at the state which grows out of the ground state, though where the hole pulls an empty level down, electrons can drift into it. Charges are Bader's, from critic2, and count the hole's own. They're only a rough guide to a shift, since a hole makes its atom's basin swell, and the border between two atoms of one element moves easily. So a species' gain of Bader electrons overstates what the hole draws from the slab, most of all where its atom is bonded to the surface. A bond here is a distance within about 0.4 Å of the sum of two covalent radii.", "scale": "The calculation gives only differences, so each functional is made to match one measured line of each element, which no shift depends on: Al 2p3/2 at 72.7 eV from the Fermi level in aluminium (as given by Preobrajenski et al., 2021), with HSE06 made to match r²SCAN on AlCl3 gas instead; C 1s at 290.84 eV in CH4 gas (as given by Wang and Chong, 2025); Si 2p3/2 at 107.1 eV in SiH4 gas (our estimate from the 107.3 eV that Ozaki et al., 2016 give for Si 2p, which we take for the doublet's centre); N 1s at 405.52 eV in NH3 gas (as given by Jana and Herbert, 2023). ", "known_errors": "Our lab check was on OH, water and small molecules on oxides, half of them on TiO₂. r²SCAN missed 14 measured shifts between two lines of one element in one sample by 0.30 eV on average, or 11% of their mean size (HSE06 by 0.31 eV and PBEsol by 0.29 eV), and by 1.1 at most, and had the right sign in 14 of the 14 of 0.2 eV or more. It missed 4 distances between lines of unlike elements by 0.34 eV on average, or 0.16% (HSE06 by 0.26 eV and PBEsol by 0.53 eV), and by 0.5 at most. That met our own marks. It had no case like this one, with such a species on this sort of substrate, so these values' errors may be larger. The scale of Al is set in a metallic crystal, and carries over to other materials less well. On such scales r²SCAN's binding energies of gases were off from measurements by -0.1 to +0.1 eV for Sn, -1.2 to -0.3 eV for Ti, -1.1 to -0.3 eV for Cr, +0.3 to +0.4 eV for Fe and +0.2 to +0.9 eV for Co (at most 0.3%), and no other element was tested. A distance between such a line and another element's has that error too, and shifts between like compounds should be surer. On the molecules by which we chose the PAW files, r²SCAN's shifts differed on average from those of all-electron PySCF, whose whole core relaxes, by 0.15 eV for Al (6%; 6 molecules; 0.09 eV in the final-state part alone), 0.05 eV for C (1%; 10 molecules; 0.03 eV in the final-state part alone), 0.18 eV for Si (7%; 6 molecules; 0.11 eV in the final-state part alone) and 0.04 eV for N (1%; 8 molecules; 0.02 eV in the final-state part alone). In tests on a few insulators and semiconductors, a line moved by 0.03 eV on average and 0.16 at most with the holes twice as far apart, at the same coverage (21 holes, in PBEsol); by 0.03 eV on average and 0.10 at most with a thicker slab (9 holes, in PBEsol); by 0.01 eV on average and 0.08 at most with a finer k-mesh (15 holes, in PBEsol); by 0.03 eV on average and 0.13 at most with a cutoff of 600 eV and exact projectors (9 holes, in r²SCAN). Between our thin slabs of one compound, the distance of the substrate's own lines from each other varies by up to about 0.4 eV (0.7 in SrTiO₃). No shift of a surface species from a free molecule was checked against measurements, and such a one also has the error of the face's vacuum level. The lines are for this coverage, and include the field of the species in the other cells. In three PBEsol tests outside metals, a quarter of the coverage moved a line by 0.14 to 0.37 eV, or 14 to 27% of the species' change to the vacuum level. A line also depends on its structure: bonds 0.02 Å shorter moved one molecule's Hf 4f by 0.22 eV.", "substrate": {"about": "Its own lines are of a hole on one atom near the clean slab's middle, which is only 3 Å under its outermost atoms, moved by their initial-state shifts to the mean of that element's atoms there.", "binding_energy_eV": {"Si 2p3/2": {"r²SCAN": 106.81, "HSE06": 106.81, "PBEsol": 106.73}, "N 1s": {"r²SCAN": 402.64, "HSE06": 402.66, "PBEsol": 402.81}}, "standard_deviation_of_those_atoms'_levels_in_r²SCAN_eV": {"Si": 0.15, "N": 0.25}, "electronic_permittivity_in_the_slab's_middle_in_r²SCAN": 4.3, "change_of_the_vacuum_level_from_the_clean_face's_in_r²SCAN_eV": -1.1}, "lines": [{"line": "Al 2p3/2", "atom": "Al1", "which_is": "Al in AlMe3, bonded to 3 C, and to N of the surface", "atoms_like_it_with_itself": 1, "bond_lengths_ang": {"C": [1.92, 2.14, 2.19], "surface N": [1.87]}, "height_over_the_clean_face's_outermost_heavy_atom_ang": 1.7, "binding_energy_eV": {"r²SCAN": 81.04, "HSE06": 81.08, "PBEsol": 80.79}, "shifts": [{"from": "free AlMe3's Al bonded to 3 C", "eV": {"r²SCAN": 1.7, "HSE06": 1.77, "PBEsol": 1.47}, "initial-state_part_in_r²SCAN_eV": 3.39, "final-state_part_in_r²SCAN_eV": -1.69}], "in_r²SCAN": {"bader_charge_without_and_with_the_hole_e": [2.33, 2.34], "species'_gain_of_bader_electrons_with_the_hole": 0.41, "correction_for_the_hole's_images_already_included_eV": 2.13}}, {"line": "C 1s", "atom": "C2", "which_is": "C in AlMe3, bonded to 3 H and Al, and to Si of the surface", "atoms_like_it_with_itself": 2, "bond_lengths_ang": {"H": [1.09, 1.11, 1.12], "Al": [2.14], "surface Si": [1.95]}, "height_over_the_clean_face's_outermost_heavy_atom_ang": 1.4, "binding_energy_eV": {"r²SCAN": 290.3, "HSE06": 290.33, "PBEsol": 290.35}, "shifts": [{"from": "free AlMe3's C bonded to 3 H and Al", "eV": {"r²SCAN": 0.85, "HSE06": 0.85, "PBEsol": 0.8}, "initial-state_part_in_r²SCAN_eV": 2.41, "final-state_part_in_r²SCAN_eV": -1.56}], "in_r²SCAN": {"bader_charge_without_and_with_the_hole_e": [-1.11, -1.6], "species'_gain_of_bader_electrons_with_the_hole": 0.27, "range_of_the_like_atoms'_initial-state_shifts_from_this_one_eV": [0.0, 0.06], "correction_for_the_hole's_images_already_included_eV": 2.08}}, {"line": "C 1s", "atom": "C3", "which_is": "C in AlMe3, bonded to 3 H and Al", "atoms_like_it_with_itself": 1, "bond_lengths_ang": {"H": [1.09, 1.09, 1.09], "Al": [1.92]}, "height_over_the_clean_face's_outermost_heavy_atom_ang": 3.5, "binding_energy_eV": {"r²SCAN": 290.33, "HSE06": 290.4, "PBEsol": 290.38}, "shifts": [{"from": "free AlMe3's C bonded to 3 H and Al", "eV": {"r²SCAN": 0.88, "HSE06": 0.92, "PBEsol": 0.84}, "initial-state_part_in_r²SCAN_eV": 1.89, "final-state_part_in_r²SCAN_eV": -1.01}], "in_r²SCAN": {"bader_charge_without_and_with_the_hole_e": [-0.77, -1.39], "species'_gain_of_bader_electrons_with_the_hole": 0.18, "correction_for_the_hole's_images_already_included_eV": 2.41}}, {"line": "Si 2p3/2", "atom": "Si4", "which_is": "surface Si bonded to 3 N, and to C of the species", "atoms_like_it_with_itself": 2, "bond_lengths_ang": {"N": [1.63, 1.74, 1.85], "species C": [1.95]}, "height_over_the_clean_face's_outermost_heavy_atom_ang": -0.3, "binding_energy_eV": {"r²SCAN": 106.72, "HSE06": 106.75, "PBEsol": 106.65}, "shifts": [{"from": "the substrate's own line", "eV": {"r²SCAN": -0.09, "HSE06": -0.06, "PBEsol": -0.08}, "initial-state_part_in_r²SCAN_eV": -0.08, "final-state_part_in_r²SCAN_eV": -0.01}], "in_r²SCAN": {"bader_charge_without_and_with_the_hole_e": [2.99, 2.7], "range_of_the_like_atoms'_initial-state_shifts_from_this_one_eV": [0.0, 0.28], "correction_for_the_hole's_images_already_included_eV": 1.91}}, {"line": "N 1s", "atom": "N5", "which_is": "surface N bonded to 3 Si, and to Al of the species", "atoms_like_it_with_itself": 1, "bond_lengths_ang": {"Si": [1.72, 1.85, 1.93], "species Al": [1.87]}, "height_over_the_clean_face's_outermost_heavy_atom_ang": 0.0, "binding_energy_eV": {"r²SCAN": 403.9, "HSE06": 403.96, "PBEsol": 403.99}, "shifts": [{"from": "the substrate's own line", "eV": {"r²SCAN": 1.27, "HSE06": 1.31, "PBEsol": 1.18}, "initial-state_part_in_r²SCAN_eV": 1.35, "final-state_part_in_r²SCAN_eV": -0.08}], "in_r²SCAN": {"bader_charge_without_and_with_the_hole_e": [-2.38, -1.81], "correction_for_the_hole's_images_already_included_eV": 1.94}}], "agreement_of_the_functionals": {"shifts_whose_sign_they_agree_on": 4, "shifts_whose_sign_they_disagree_on": 0, "other_shifts_within_0.1_eV_of_zero_in_one_or_more": 1, "their_mean_span": "0.12 eV, or 12% of the shifts' mean size"}, "clean_face's_top_atoms'_binding_energies_in_r²SCAN_eV": ["N bonded to 3 Si, 0.0 Å deep: 404.16", "Si bonded to 3 N, 0.5 Å deep: 107.24", "N bonded to 2 Si, 0.2 Å deep: 401.74", "Si bonded to 4 N, 1.6 Å deep: 106.64", "N bonded to 3 Si, 1.7 Å deep: 402.12", "N bonded to 3 Si, 1.7 Å deep: 402.98"], "structure": {"about": "In Å, with z along the outward normal. The atoms with lines are numbered, and the rest of the species and the slab's nearest atoms follow.", "cell_ang": [[13.158, 0.0, 0.0], [-6.579, 11.395, 0.0], [0.0, 0.0, 22.0]], "atoms": ["Al1 0.00 0.00 0.00", "C2 -0.49 -2.05 -0.35", "C3 -0.71 0.48 1.72", "Si4 -1.23 -1.31 -2.00", "N5 -0.44 0.35 -1.78", "H -0.16 0.00 2.54", "H -1.75 0.17 1.80", "H -0.66 1.56 1.89", "C 1.80 1.21 -0.29", "H 2.30 0.60 0.48", "H 1.21 2.04 0.13", "H 2.68 1.77 -0.73", "H 0.58 -2.01 -0.05", "H -1.17 -2.15 0.49", "H -0.42 -3.09 -0.79", "N -2.85 -1.17 -1.96", "Si -1.22 1.80 -2.29", "N -0.58 -2.05 -3.43", "N -0.35 -4.49 -1.99", "Si 1.47 0.45 -2.04", "N 3.77 2.77 -1.98", "N 2.07 -1.05 -1.99", "Si 0.09 -3.65 -3.40", "N -0.42 3.16 -1.98", "Si 2.83 2.77 -3.39", "Si -3.74 -1.05 -3.36", "N 1.78 1.38 -3.44", "Si -1.09 -1.26 -4.89", "N -2.37 1.67 -3.50", "N -0.38 0.34 -4.86", "Si -1.20 -5.83 -2.23", "Si 5.36 2.69 -2.23", "N -2.82 -1.09 -4.89", "N 1.81 -3.48 -3.42", "Si -1.41 1.74 -4.95"]}, "run_times": ["the ground state of a slab in VASP, in PBEsol and then r²SCAN and then HSE06, with its answer to a field (136 atoms): 1,056 s on 16 vCPUs (AMD EPYC).", "a core hole of a slab in VASP, in PBEsol and then r²SCAN and then HSE06, 5 runs (136 atoms): 711 to 1,108 s each on 16 vCPUs (AMD EPYC)."]}